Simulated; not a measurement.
{"formula": "CaAu2Al4Si", "space_group": "P4/nmm", "property": "relaxed structure and formation energy", "method": {"name": "r²SCAN", "program": "our DFT code", "known_error": "On alloys and other crystals with few anions or none in our tests, it missed measured formation enthalpies by 0.05 eV per atom and volumes by 1.5% on average. Its competing phases and elements may have used any of our builds. Put on one zero, their energies agreed within 0.13 meV per atom in nine of ten, but about one magnetic run in fifty ended in another state."}, "notes": ["A learned potential took the relaxation's first steps, and DFT finished it. No distortion of lower symmetry was looked for, except any that an order of spins or orbitals brings, so the crystal may be unstable against one.", "The values with spin–orbit coupling rest on a further run, with no atom moved. All the others leave it out. In our tests on six compounds, our DFT code and VASP differed by 0.01 eV per atom on average in the coupling's effect on the formation energy.", "The hull is built from a list of measured and predicted phases of these elements, in the same method. Most of those were relaxed by a learned potential and then loosely by DFT, which in a few left the potential's cell as it was.", "In our tests the cohesive energies of 22 transition metals missed by 0.4 eV per atom on average, and a compound carries its elements' errors in proportion.", "The states at the Fermi level are averaged over about 0.1 eV.", "A label such as Au1 counts that element's sites, in the structure's order.", "The formation energy is relative to fcc Ca, fcc Au, fcc Al and diamond Si.", "Our list of phases has no other structure of this formula, so none was compared."], "structure": {"origin_choice": 2, "cell": {"a": 5.989, "c": 8.385}, "sites": [["Ca", "2a", 0.75, 0.25, 0], ["Au", "2b", 0.75, 0.25, 0.5], ["Au", "2c", 0.25, 0.25, 0.1459], ["Al", "8j", 0.0012, 0.0012, 0.3215], ["Si", "2c", 0.25, 0.25, 0.8539]], "relaxed_in": "r²SCAN", "before_relaxation": {"source": "a guess, made by putting other elements into another crystal's structure, and relaxing or resizing it with learned potentials", "space_group": "P4/nmm", "origin_choice": 2, "cell": {"a": 6.023, "c": 8.333}, "sites": [["Ca", "2a", 0.75, 0.25, 0], ["Au", "2b", 0.75, 0.25, 0.5], ["Au", "2c", 0.25, 0.25, 0.1448], ["Al", "8j", 0.0023, 0.0023, 0.3208], ["Si", "2c", 0.25, 0.25, 0.8514]]}}, "values": {"formation_energy_eV_per_atom": -0.569, "energy_above_hull_meV_per_atom": 0, "cohesive_energy_eV_per_atom": 4.06, "band_gap_eV": 0.0, "states_at_fermi_level_per_eV_per_atom": 0.23, "unenhanced_sommerfeld_coefficient_mJ_per_K2_per_mol_of_atoms": 0.53, "density_g_per_cm3": 6.29, "volume_Å3_per_atom": 18.8, "magnetic_order": "none", "formation_energy_with_spin_orbit_eV_per_atom": -0.6, "band_gap_with_spin_orbit_eV": 0.0, "states_at_fermi_level_with_spin_orbit_per_eV_per_atom": 0.24, "dimensions_of_bonding": 3, "is_polar": false, "nearest_neighbours_Å": {"Au–Si": 2.45, "Au–Al": 2.57, "Ca–Au": 3.23}, "neighbours": {"Ca": "4 Au at 3.23 Å, 4 Si at 3.24 Å and 8 Al at 3.43 Å", "Au1": "8 Al at 2.59 Å [cube]", "Au2": "1 Si at 2.45 Å, 4 Al at 2.57 Å and 4 Ca at 3.23 Å", "Al": "3 Au (1 at 2.57 and 2 at 2.59 Å), 1 Si at 2.59 Å, 5 Al (2 at 2.98, 1 at 2.99 and 2 at 3.01 Å) and 2 Ca at 3.43 Å", "Si": "1 Au at 2.45 Å, 4 Al at 2.59 Å and 4 Ca at 3.24 Å"}, "lowest_mixture_of_other_formulas": [{"formula": "CaAu4Al8Si", "space_group": "I4/mmm", "share_of_atoms": 0.786, "formation_energy_eV_per_atom": -0.535, "structure_is_by_analogy": true}, {"formula": "Ca3AuAl3Si2", "space_group": "P-62m", "share_of_atoms": 0.13, "formation_energy_eV_per_atom": -0.604, "structure_is_from": "Alexandria"}, {"formula": "Ca2AuSi3", "space_group": "Fmmm", "share_of_atoms": 0.065, "formation_energy_eV_per_atom": -0.688, "structure_is_by_analogy": true}, {"formula": "CaAl2Si2", "space_group": "P-3m1", "share_of_atoms": 0.018, "formation_energy_eV_per_atom": -0.356, "structure_is_from": "the Materials Project"}], "energy_above_that_mixture_meV_per_atom": -18}, "notes_on_the_results": {"notes": ["The relaxed crystal is itself among the listed phases, one built by analogy with a form of LaAu₂Al₄Si.", "No moments survive from a start with parallel spins.", "Its electrons could fill whole bands, but these overlap the next by at least 1.23 eV."]}, "run_times": {"relaxation_and_ground_state": ["The learned potential PET-MAD, first guess at the structure, which DFT may not use (16 atoms): 15 s on 4 vCPUs (AMD EPYC).", "Our DFT code, r²SCAN single point, 4 runs (16 atoms): from 11 s (108 k-points, light settings) to 19 s (108 k-points, spin-polarised, light settings) on 4 vCPUs (AMD EPYC), summing to 60 s.", "Our DFT code, r²SCAN relaxation, 2 runs (16 atoms): 8 s (150 k-points, 5 steps) and 12 s (294 k-points, 4 steps) on 16 vCPUs (AMD EPYC).", "Our DFT code, r²SCAN single point with band energies (16 atoms, 150 k-points, bands at 97 k-points): 12 s on 16 vCPUs (AMD EPYC).", "Our DFT code, r²SCAN single point with density of states (16 atoms, 64 k-points, 512-point k-mesh for the density of states): 10 s on 16 vCPUs (AMD EPYC).", "Our DFT code, r²SCAN+SOC single point with density of states (16 atoms, 64 k-points, 512-point k-mesh for the density of states): 29 s on 16 vCPUs (AMD EPYC).", "Together these used 24 vCPU-minutes."]}}